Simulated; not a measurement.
{"formula": "Ta2Cr3Co", "space_group": "R-3m", "property": "electric field gradients and quadrupole couplings", "method": {"name": "r²SCAN", "program": "dft", "known_error": "In our tests on 74 crystals, none a known magnet or with a U, 83 quadrupole couplings lay typically 10% from the measured ones, but small ones can be far off, and in four salts with nearly degenerate d orbitals Fe's Mössbauer splittings were mostly 1.6 to 3 times too large."}, "notes": ["The gradients are for atoms at rest. Vzz is the tensor's principal value of largest size. A coupling is the size of eQVzz/h, for the isotope's tabulated quadrupole moment Q (Stone, IAEA, INDC(NDS)-0833, 2021).", "Spin–orbit coupling is left out, which can move the gradients at and beside Ta. In our tests it moved some heavy elements' by next to nothing, and Bi's in Bi₂Se₃ by over half.", "The gradients are those of the magnetic state, whose order, uneven filling of the orbitals or slight distortion can give a site a gradient or an asymmetry that the structure's symmetry forbids. Where it makes a site's atoms differ, the largest is given. An NQR line leaves out the hyperfine field of that order, which would split it.", "The remaining notes are on the crystal's structure and ground state.", "r²SCAN puts the magnetic metals Cr, Fe and Co too low in energy beside many of their compounds, so one that has been made can seem unstable, most of all where that element is among its competing phases.", "r²SCAN can give a metal moments that are too large, or that the real one lacks, and can choose the wrong order."], "caution": "Some of these results are doubtful; see the notes after them.", "values": {"sites": {"Ta": {"Vzz_1e21_V_per_m2": -2.8, "asymmetry": 0.0, "isotope": "181Ta", "quadrupole_coupling_size_MHz": 215, "highest_NQR_line_MHz": 46.0}, "Cr": {"Vzz_1e21_V_per_m2": 1.41, "asymmetry": 0.35, "isotope": "53Cr", "quadrupole_coupling_size_MHz": 5.12, "highest_NQR_line_MHz": 2.61}, "Co": {"Vzz_1e21_V_per_m2": -4.12, "asymmetry": 0.0, "Vzz_axis": "along c", "isotope": "59Co", "quadrupole_coupling_size_MHz": 41.9, "highest_NQR_line_MHz": 8.97}}}, "structure": {"cell": {"a": 4.808, "c": 12.128}, "sites": [["Ta", "6c", 0, 0, 0.3762], ["Cr", "9d", 0.5, 0, 0.5], ["Co", "3a", 0, 0, 0]], "relaxed_in": "r²SCAN", "starting_structure": "a calculated one from the Alexandria database"}, "ground_state": {"method": "r²SCAN", "program": "dft", "energy_above_hull_meV_per_atom": 112, "magnetic_order": "ferromagnetic"}, "notes_on_the_results": {"notes": ["By Löwdin's projections, Co's d orbitals hold 7.69 electrons, and dxy + dx²−y² − (dxz + dyz)/2 − dz² is −0.04, with z along the axis of Vzz. These counts move charge from anions to cations, so they compare only between sites with like neighbours, and to about 0.03 electron. A positive imbalance makes Vzz more positive, but uneven p orbitals, which aren't counted, often outweigh it.", "At Ta and Cr, a coarser mesh of k-points may change the gradient by up to a quarter, or by 0.04 × 10²¹ V/m² where it is small."]}, "run_times": {"this_property": ["r²SCAN single point with electric field gradients, 2 runs (6 atoms, spin-polarised): 26 s (13×13×13 k-mesh) and 55 s (17×17×17 k-mesh) on 16 vCPUs (AMD EPYC).", "r²SCAN single point (6 atoms, 10×10×10 k-mesh, spin-polarised): 61 s on 4 vCPUs (AMD EPYC).", "Together these used 26 vCPU-minutes."]}}